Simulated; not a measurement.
{"formula": "C16H13BrN2O4S", "space_group": "P-1", "property": "spin–orbit splittings at the band edges", "method": {"name": "r²SCAN with spin–orbit coupling", "program": "dft", "known_error": "In our tests on 11 semiconductors with no atom heavier than tellurium, r²SCAN's split-off energies were typically 5% under the measured ones (in Carrier and Wei, arXiv:cond-mat/0403409), while its gaps are usually too narrow, and its spin splittings have had only one test against measurement (Sakano et al., arXiv:1205.3005)."}, "notes": ["The bands, and so the gap, were made self-consistent with spin–orbit coupling, with no atom moved.", "The crystal has an inversion, which with time reversal keeps every level twofold, so no band's spins are split.", "Coordinates of k are in the reciprocal axes of the conventional cell.", "The remaining notes are on the crystal's structure and ground state.", "In a crystal of molecules, the gap in r²SCAN+rVV10 was typically 35 to 45% narrower than by G₀W₀ in our tests."], "structure": {"cell": {"a": 7.596, "b": 9.207, "c": 11.808, "alpha": 70.37, "beta": 79.91, "gamma": 78.73}, "sites": [["C", "2i", 0.0157, 0.4208, 0.229], ["C", "2i", 0.1024, 0.5969, 0.5647], ["C", "2i", 0.1024, 0.306, 0.1632], ["C", "2i", 0.1146, 0.559, 0.1988], ["C", "2i", 0.2064, 0.046, 0.9047], ["C", "2i", 0.2143, 0.0417, 0.7879], ["C", "2i", 0.2129, 0.0167, 0.5452], ["C", "2i", 0.2459, 0.4758, 0.6167], ["C", "2i", 0.2889, 0.4586, 0.7358], ["C", "2i", 0.2929, 0.9196, 0.9889], ["C", "2i", 0.3065, 0.912, 0.7548], ["C", "2i", 0.3117, 0.9085, 0.6315], ["C", "2i", 0.3488, 0.3884, 0.5474], ["C", "2i", 0.3875, 0.7898, 0.9591], ["C", "2i", 0.3926, 0.7866, 0.8418], ["C", "2i", 0.4109, 0.8138, 0.4806], ["H", "2i", 0.0212, 0.2127, 0.1854], ["H", "2i", 0.0507, 0.6379, 0.2501], ["H", "2i", 0.1138, 0.3652, 0.0657], ["H", "2i", 0.1187, 0.6214, 0.102], ["H", "2i", 0.1158, 0.1174, 0.5514], ["H", "2i", 0.134, 0.1459, 0.9304], ["H", "2i", 0.1462, 0.1401, 0.7222], ["H", "2i", 0.2374, 0.2564, 0.1888], ["H", "2i", 0.2533, 0.5191, 0.2206], ["H", "2i", 0.3154, 0.4038, 0.458], ["H", "2i", 0.456, 0.6942, 0.0264], ["H", "2i", 0.462, 0.6852, 0.8168], ["H", "2i", 0.4774, 0.7308, 0.3316], ["O", "2i", 0.0088, 0.3367, 0.3567], ["O", "2i", 0.081, 0.6491, 0.458], ["O", "2i", 0.165, 0.5284, 0.8051], ["O", "2i", 0.4306, 0.3894, 0.7756], ["N", "2i", 0.423, 0.7922, 0.5937], ["N", "2i", 0.4893, 0.28, 0.5852], ["S", "2i", 0.2618, 0.9749, 0.4121], ["Br", "2i", 0.2746, 0.9284, 0.1486]], "relaxed_in": "r²SCAN+rVV10", "starting_structure": "a measured one from the Crystallography Open Database"}, "values": {"r²SCAN_gap_without_the_coupling_eV": 2.23, "r²SCAN_gap_with_the_coupling_eV": 2.23, "valence_top_at": "zone-boundary point k = (0, 0.5, 0.5)", "conduction_bottom_at": "zone-boundary point k = (0.5, 0, 0.5)", "valence_spin_splitting_meV": 0, "valence_spin_splitting_coefficient_α_eV_Å": 0, "conduction_spin_splitting_meV": 0, "conduction_spin_splitting_coefficient_α_eV_Å": 0}, "ground_state": {"method": "r²SCAN+rVV10", "program": "dft", "energy_above_hull_meV_per_atom": 254, "magnetic_order": "none"}, "notes_on_the_results": {"notes": ["Without the coupling, neither edge is a threefold level that lies clear of the other bands, so no split-off energy is given.", "The remaining notes are on the crystal's structure and ground state.", "Its volume ends 6% smaller than in the measured structure from which it began. The calculation leaves out thermal and zero-point expansion."]}, "run_times": {"this_property": ["r²SCAN single point, 2 runs (74 atoms): 15 s (18 k-points) and 22 s (60 k-points) on 16 vCPUs.", "r²SCAN single point with band energies, 2 runs (74 atoms, 18 k-points): 43 s (bands at 38 k-points) and 86 s (bands at 95 k-points) on 16 vCPUs (Intel Xeon).", "r²SCAN+SOC single point with band energies (74 atoms, 18 k-points, with a search for the band edges over many further k-points): 40 s on 16 vCPUs (AMD EPYC).", "Together these used 55 vCPU-minutes."]}}